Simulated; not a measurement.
{"formula": "FeSi2O6", "space_group": "C2/c", "property": "one free layer's structure and bands, and the energy to peel it off the crystal", "method": {"name": "r²SCAN+U+rVV10 (U = 2.5 eV on Fe), with HSE06 for the gap that is marked so", "program": "dft", "known_error": "Layers with moments or a Hubbard U are all but untested against measurement, and in our tests of r²SCAN+rVV10 on others its exfoliation energies lay within the wide scatter of measurements for three crystals and 35% under the one measurement for a fourth, the gaps of 11 monolayers were on average a fifth narrower than tunnelling spectra give on a substrate (which itself narrows them), and the ionisation energies of three dichalcogenides were within 0.15 eV of the usual values on a substrate, so that with the narrow gaps their affinities came out 0.4 to 0.6 eV too large, while wide-gap BN's ionisation energy was 1.5 eV too small. Those tests were all without HSE06."}, "notes": ["Here k is in the reciprocal vectors of the layer's cell.", "The layer's gap and levels depend on the Hubbard U, and on the program: in our tests on three such layers, two programs' gaps differed by 0.03 to 0.5 eV.", "The layer's values leave out spin–orbit coupling.", "The free layer keeps the order of spins that it has within the crystal, and no other was tried.", "The shortest contact between the crystal's layers is O–O.", "The layer was relaxed with about 14 Å of vacuum between its images, keeping its symmetry, and wasn't tested for distortions or unstable vibrations. Its cell is converged to about 0.3% by its stress, with any steps made between relaxations in fixed cells.", "The space group and the ground state are the bulk crystal's, as are the sizes of the errors in the later notes, though their warnings about the method hold for the layer too.", "The remaining notes are on the crystal's structure and ground state.", "In our tests on oxides, the gap in r²SCAN with a U missed measured ones by 0.5 eV on average, and was about as often too wide as too narrow.", "r²SCAN+U+rVV10 can choose the wrong magnetic order, or give one to a crystal that really has none."], "caution": "Some of these results are doubtful; see the notes after them.", "structure": {"free_layer": {"layer_group_in_its_standard_setting": "c2/m11", "cell": {"a": 5.165, "b": 5.286, "gamma": 120.81}, "columns": ["element", "x", "y", "height_Å", "moment_within_its_sphere_μB"], "atoms": [["Fe", 0.3133, 0.1567, 0.0, 3.32], ["Fe", 0.6868, 0.8434, 0.0, -3.32], ["Si", 0.3476, 0.8315, -2.72, 0.0], ["Si", 0.6526, 0.4841, -2.72, 0.0], ["Si", 0.3475, 0.516, 2.72, 0.0], ["Si", 0.6525, 0.1686, 2.72, 0.0], ["O", 0.4628, 0.1554, -3.324, 0.0], ["O", 0.5374, 0.6927, -3.324, 0.0], ["O", 0.0001, 0.6185, -3.1, 0.0], ["O", 0.3916, 0.8642, -1.089, 0.04], ["O", 0.6087, 0.4728, -1.089, -0.04], ["O", 0.0001, 0.1008, -1.034, 0.0], ["O", 0.0, 0.8993, 1.034, 0.0], ["O", 0.3915, 0.5273, 1.089, 0.04], ["O", 0.6086, 0.1359, 1.089, -0.04], ["O", 0.0, 0.3816, 3.1, 0.0], ["O", 0.4627, 0.3074, 3.324, 0.0], ["O", 0.5373, 0.8447, 3.324, 0.0]], "relaxed_in": "r²SCAN+U+rVV10 (U = 2.5 eV on Fe)"}, "bulk_crystal": {"cell": {"a": 5.144, "b": 9.06, "c": 18.385, "beta": 94.75}, "sites": [["Fe", "8f", 0.2329, 0.0783, 0.0001], ["Si", "8f", 0.1126, 0.4152, 0.6486], ["Si", "8f", 0.1275, 0.259, 0.148], ["O", "8f", 0.0586, 0.4319, 0.5596], ["O", "8f", 0.0688, 0.0508, 0.5563], ["O", "8f", 0.1474, 0.352, 0.8192], ["O", "8f", 0.15, 0.197, 0.3316], ["O", "8f", 0.1426, 0.2649, 0.0592], ["O", "8f", 0.1765, 0.4223, 0.1814]], "relaxed_in": "r²SCAN+U+rVV10 (U = 2.5 eV on Fe)", "starting_structure": "a calculated one from the Alexandria database"}}, "values": {"exfoliation_energy_meV_per_Å2": 14.4, "exfoliation_energy_meV_per_atom": 19, "layer_band_gap_eV": 1.63, "layer_gap_is_direct": false, "layer_least_direct_gap_eV": 1.75, "layer_valence_top_at": "Γ", "layer_conduction_bottom_at": "k = (0, 0.5)", "layer_band_gap_hse06_eV": 2.82, "layer_ionisation_energy_eV": 8.39, "layer_electron_affinity_eV": 6.76, "layer_magnetic_order": "antiferromagnetic", "layer_thickness_between_outermost_nuclei_Å": 6.65, "layer_strain_when_freed_percent": {"least": -1.1, "greatest": 1.7}, "layer_spacing_in_the_crystal_Å": 9.16, "shortest_contact_between_layers_Å": 2.85}, "ground_state": {"method": "r²SCAN+U+rVV10", "program": "dft", "energy_above_hull_meV_per_atom": 95, "magnetic_order": "antiferromagnetic"}, "notes_on_the_results": {"notes": ["Where the edges lie is less sure than the gap, since other valleys may come close.", "In HSE06, by the DFT code, at the same positions and without spin–orbit coupling, the layer's gap is 2.82 eV. The crystal's gap in HSE06 is 2.77 eV.", "Its electrons with a Hubbard U keep the orbitals that they fill in the crystal.", "The remaining notes are on the crystal's structure and ground state.", "In rougher runs, whose k-points may differ, another magnetic order lies only 1.8 meV per Fe above the one that is given, and has a gap in r²SCAN+U+rVV10 that is about 0.3 eV narrower."]}, "run_times": {"this_property": ["r²SCAN+U+rVV10 single point, 8 runs (spin-polarised): from 9 s (18 atoms, 25 k-points, cell with vacuum) to 70 s (36 atoms, 50 k-points) on 16 vCPUs, summing to 3.4 min.", "r²SCAN+U+rVV10 relaxation in a fixed cell, 5 runs (18 atoms, 25 k-points, spin-polarised, cell with vacuum): from 14 s (5 steps) to 21 s (6 steps) on 16 vCPUs (AMD EPYC), summing to 85 s.", "r²SCAN+U+rVV10 single point with band energies, 2 runs (18 atoms, 25 k-points, spin-polarised, cell with vacuum): 19 s (bands at 42 k-points) and 24 s (bands at 83 k-points) on 16 vCPUs (AMD EPYC).", "HSE06 single point with band energies, 2 runs (16 k-points, spin-polarised): 45 s (18 atoms, bands at 5 k-points, cell with vacuum) and 51 s (36 atoms, bands at 2 k-points) on 16 vCPUs (AMD EPYC).", "Together these used 1.9 vCPU-hours."]}}